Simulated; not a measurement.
{"formula": "Zr2MoZn", "space_group": "P4/mmm", "property": "optical response and colour of a metal", "method": {"name": "r²SCAN", "program": "dft", "known_error": "In our tests on 21 metals, its reflectance near 633 nm missed the measured one by 4 percentage points in the median, but by 19 to 28 in copper, TiN and AuAl₂, and in an earlier test by 38 in VN."}, "notes": ["The spectrum is that of independent particles, without local fields or spin–orbit coupling. The free electrons' damping isn't calculated, but taken as 0.1 eV. The transitions between bands are smeared by 0.1 eV, and their lifetimes, which would smooth peaks and dips, are left out.", "A reflectance is a flat surface's at normal incidence, and the colour is that of its mirror reflection in daylight. They and ε are means over polarisations. The film is free-standing and has that mean ε, and the sunlight is AM1.5G. The sphere is far smaller than the wavelength, and a value for a range is a mean over photon energy. The dip is the lowest clear local minimum from 390 to 750 nm, and its place is only rough.", "The lowest plasmon is taken as the first energy at which ε₁ rises through zero with an ε₂ under 2, or under 5 if that zero is sharp. The strongest peak of energy loss can lie far higher. Over 8 eV ε₁ often grazes zero, so the plasmon can be many eV wide, and another zero could have counted. Its energy hasn't been tested against measurement."], "values": {"unscreened_plasma_energy_of_free_electrons_eV": 4.85, "least_unscreened_plasma_energy_over_polarisations_eV": 4.21, "polarisation_of_plasmon_and_onset": "across c", "lowest_plasmon_eV": 17.35, "interband_onset_eV": null, "reflectance_percent": {"450 nm": 51, "550 nm": 48, "633 nm": 48, "650 nm": 49}, "permittivity_at_633_nm": {"ε1": 4.6, "ε2": 18}, "dip_in_reflectance": {"wavelength_nm": 500, "reflectance_percent": 47}, "interband_ε2": {"0.5 eV": 71, "0.75 eV": 44, "1 eV": 30, "1.25 eV": 23, "1.5 eV": 18, "2 eV": 18, "3 eV": 26, "5 eV": 10}, "colour_CIELAB": {"L*": 75, "a*": 2, "b*": -3, "C*": 4}, "sunlight_absorbed_by_an_opaque_piece_percent": 43, "daylight_through_a_10_nm_film_percent": 24, "width_of_hyperbolic_range_eV": 0.0, "absorption_of_a_small_sphere_in_water_um2_per_um3": {"400 to 700 nm": 10, "700 to 1350 nm": 6.3}, "mean_interband_ε2_from_800_to_2500_nm": 34}, "structure": {"cell": {"a": 3.41, "c": 6.412}, "sites": [["Zr", "2g", 0, 0, 0.2413], ["Mo", "1c", 0.5, 0.5, 0], ["Zn", "1d", 0.5, 0.5, 0.5]], "relaxed_in": "r²SCAN", "starting_structure": "a calculated one from the Alexandria database"}, "ground_state": {"method": "r²SCAN", "program": "dft", "energy_above_hull_meV_per_atom": 25, "magnetic_order": "none"}, "notes_on_the_results": {"notes": ["The free electrons' plasma energy is 4.85 eV (5.1 across c and 4.2 along c). The plasmon is given for light polarised across c, where the crystal conducts best. That polarisation's ε₁ first rises through zero at 1.59 eV, but with an ε₂ of 18 that is too damped to count as a plasmon. The lowest zero that is sharp, or has little loss, is the plasmon at 17.35 eV.", "Up to 8 eV, the mean ε₂ of the transitions between bands has a local peak of 26 at 3.0 eV. For light polarised across c, the ε₂ of the transitions between bands is already over 1 at 0.3 eV, the lowest energy that is looked at, so no onset is given. A clear window, in which it stays under 1 just above the plasmon, is looked for only where the plasmon lies under 5 eV.", "The absorption of a small sphere of it in water has no strong, clear peak between 0.5 and 5 eV, but rises to 52 μm² per μm³ by 5 eV. The sphere's plasmon needs ε₁ near −3.5 and a small ε₂.", "From 3.00 eV to 3.19 eV, ε₁ is negative for one polarisation and positive for another, and that is the widest of several such stretches. But to count as hyperbolic it has to be larger in size than ε₂ in both, and no such range is 0.05 eV wide. Within that stretch it comes nearest at 3.11 eV, where ε is −2.1 + 23i across c and 2.5 + 28i along c."]}, "run_times": {"this_property": ["r²SCAN single point with independent-particle optics (4 atoms, 810 k-points, 405-point k-mesh for the optics, 64 bands, k·p interpolation between the k-points): 28 s on 4 vCPUs (AMD EPYC)."]}}